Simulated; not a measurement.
{"formula": "ZnS", "space_group": "P3m1", "property": "point defect", "of": {"defect": "N on S's site", "site": ["S", "1b", "1/3", "2/3", 0.8439]}, "method": {"name": "r²SCAN supercell at one k-point, searched from several starting structures in PBEsol, corrected for its size, and set against HSE06's band edges", "program": "VASP 6.6.1, with our DFT code for the band edges and the permittivity, and pydefect 0.10.1 for the correction", "known_error": "Twenty-four acceptors' levels were 0.26 eV from measured ones on average, and mostly too deep; formation energies were 0.5 eV off for Schottky and Frenkel pairs, nearly all in halides, and a like calculation of neutral oxygen vacancies was 0.8 eV off."}, "notes": ["The remaining notes are on the crystal's structure and ground state.", "The gap in r²SCAN is typically 20 to 30% too narrow, by our tests."], "caution": "Some of these results are doubtful; see the notes after them.", "values": {"host_band_gap_eV": 3.38, "stable_charges": [1, -1], "further_charges_may_be_stable": true, "transition_levels": [{"charges": "+1/-1", "above_valence_band_eV": 0.17, "below_conduction_band_eV": 3.21}], "formation_energy_with_fermi_level_at_valence_band_top_eV": {"+1": 2.83, "-1": 3.17}, "formation_energy_with_fermi_level_in_mid_gap_eV": 1.48, "growth_for_these_energies": {"favours_the_defect": "most", "chemical_potentials_from_elements_at_0_K_eV": {"N": -1.03, "S": -1.96}, "in_equilibrium_with": ["N₂ gas at 1000 K and 1 bar", "elemental Zn"]}}, "structure": {"cell": {"a": 3.81, "c": 24.91}, "sites": [["Zn", "1a", 0, 0, 0], ["Zn", "1a", 0, 0, 0.2504], ["Zn", "1a", 0, 0, 0.6253], ["Zn", "1b", "1/3", "2/3", 0.1251], ["Zn", "1b", "1/3", "2/3", 0.3755], ["Zn", "1b", "1/3", "2/3", 0.7502], ["Zn", "1c", "2/3", "1/3", 0.5004], ["Zn", "1c", "2/3", "1/3", 0.8751], ["S", "1a", 0, 0, 0.0937], ["S", "1a", 0, 0, 0.3442], ["S", "1a", 0, 0, 0.719], ["S", "1b", "1/3", "2/3", 0.2189], ["S", "1b", "1/3", "2/3", 0.4691], ["S", "1b", "1/3", "2/3", 0.8439], ["S", "1c", "2/3", "1/3", 0.594], ["S", "1c", "2/3", "1/3", 0.9688]], "relaxed_in": "r²SCAN", "starting_structure": "a calculated one from the Materials Project"}, "ground_state": {"method": "r²SCAN", "program": "our DFT code", "energy_above_hull_meV_per_atom": 0, "magnetic_order": "none"}, "notes_on_the_results": {"notes": ["Charges from +1 to −1 were calculated, in a supercell of 112 atoms whose images lie 10.1 Å apart. There, at one mean-value k-point, away from Γ, VASP relaxed twelve defect structures with PBEsol, and then, with r²SCAN, the best at each charge that the defect held. A relaxation stops, often at its first step in the second functional, once it is predicted to gain under 4 meV more in the first or 8 meV in the second, and that gain is counted. One that runs out of steps may have up to 50 meV left. The size correction (after Kumagai and Oba) uses a static permittivity of 8.5 to 8.6 by axis. Of three sites it is on the one that is lowest at a charge of −1, by 0.00 and 0.02 eV in PBEsol. Its other charges were started only there, and on another site its levels may differ. Of the eight sites that S has, only three were calculated.", "Aligned by the mean electrostatic potential, HSE06's valence-band top lies 0.46 eV below r²SCAN's, and its conduction-band bottom 0.19 eV above r²SCAN's, whose gap is 2.73 eV with the supercell's settings. Unless it is said below, a deep level stays put while those edges move, so its depth changes by that edge's shift.", "The level (+1/−1) is where those two charges cross, but the charge 0 may be stable between them, since the search for a trapped hole found only one that has at most a quarter of its orbital on any one atom, and whose depth this method can't give. Such a carrier can still be a small polaron that one atom shares with its neighbours. By r²SCAN or r²SCAN+rVV10, with the self-interaction taken out, most that we examined had over two thirds of their orbital on seven atoms. The charge of +1 may not be stable at all, since the state at a charge of 0 may lie lower.", "At a charge of −1, it has 4 Zn at 1.96 Å, where S had 4 Zn at 2.33 Å. At a charge of +1, it has 1 S at 1.82 Å and 3 Zn at 2.01 to 2.04 Å, where S had 4 Zn at 2.33 Å (of which 1 Zn is now 3.94 Å away), and lies 1.1 Å off the site, and one S atom has moved 1.0 Å towards the defect's site.", "These further numbers aren't settled. A state at a charge of 0 isn't counted, since a carrier might trap itself more deeply. If it is counted, then by r²SCAN's own states, at +1, 0 and −1, the metastable (0/−1) lies 0.14 eV above the valence-band top. A carrier in a wide orbital is counted from its band edge there, and moves with it from r²SCAN to HSE06. The energy of a hole in a wide orbital depends on the cell. At its one k-point, the perfect crystal's highest filled level lies 0.11 eV below the valence-band top. At a charge of 0 the search for a trapped hole found one that is bound by 0.52 eV, but only 23% of it lies on its leading atom. The distortion that traps the hole costs 0.23 eV, so that its light would peak at 2.64 eV.", "N₂ is taken as no richer than at 1000 K and 1 bar, and all else is at 0 K. With the Fermi level less than 0.21 eV below the conduction-band bottom its energy is below zero, so it would form until it had pushed the Fermi level back.", "The level (+1/−1) lies inside r²SCAN's own valence band, and would leave the gap if it moved with that edge to HSE06's. Only the nearest neighbours are listed, so longer bonds may be left out. HSE06 often makes so wide a gap too narrow, by a few tenths of an eV or, in the widest, by over 2 eV, so levels may lie further from one edge or both than is given, and one just inside the true gap may be missed. The edges' error also passes into the formation energies of charged states, and of those with a shallow or localised carrier.", "Another form of this crystal is 1 meV per atom lower, so this one may be unstable to a distortion that this supercell can't hold."]}, "run_times": {"this_property": ["Our DFT code, r²SCAN single point (16 atoms, 36 k-points): 10 s on 4 vCPUs (AMD EPYC).", "Our DFT code, HSE06 single point (16 atoms, 36 k-points): 42 s on 16 vCPUs (AMD EPYC).", "Our DFT code, r²SCAN single point with band energies (16 atoms, 144 k-points, bands at 4 k-points): 22 s on 4 vCPUs (AMD EPYC).", "Our DFT code, r²SCAN DFPT Γ-point phonons, permittivity and Born charges with their ground state (16 atoms, 98 k-points, further k-points of its own for the field's response): 89 s on 16 vCPUs (AMD EPYC).", "pydefect, finite-size charge corrections, 17 runs: 2 to 7 s each on 4 vCPUs (AMD EPYC), summing to 58 s.", "Its runs, timed or not, include those on the perfect crystal, and any on an element, but not those behind its hull of competing phases."]}}